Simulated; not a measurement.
{"formula": "PuRuF6", "space_group": "P-1", "property": "effective masses", "method": {"name": "r²SCAN without spin–orbit coupling or phonons, as the bare bands' conductivity masses, averaged over each edge's carriers at 300 K", "program": "The DFT code and BoltzTraP2 26.3.1"}, "notes": ["A carrier's mass is the harmonic mean over directions.", "The distance to the next band is the least at one k-point, among the states within 0.1 eV of the edge.", "The moments are held in their order, which a real crystal may have lost at 300 K. Another order, even of nearly the same energy, can halve or double a heavy mass.", "Values are capped at 50 mₑ. A heavier mass is only rough, and the interpolation's noise can make it far too light.", "In reality an actinide's 5f bands are much changed by spin–orbit coupling and by correlation, which are left out, so the figures for any edge that is made of them are only a rough guide.", "The remaining notes are on the crystal's structure and ground state.", "A partly filled 5f shell has several states in r²SCAN, and a calculation can end in one that is up to 0.1 eV per atom above the lowest, with another gap and another ranking of the magnetic orders. An order of the 5f electrons can distort a crystal far more here than it really does: in our tests it strained a cubic one by 3.5%.", "r²SCAN puts the filled 5f levels of plutonium too high and the empty ones too low, so the real gap may be much wider than r²SCAN's, as it was by 1.5 to 2 eV in our tests of three dioxides.", "The ground state's two gaps alone don't show whether spin–orbit coupling has inverted the bands.", "With spin–orbit coupling a gap in r²SCAN is usually too narrow, unless the bands are inverted, so it needn't be nearer the real one than the gap without.", "The magnetic orders were compared without spin–orbit coupling, which is strong on Ru, and can change which is lowest.", "r²SCAN can choose the wrong magnetic order, or give one to a crystal that really has none."], "caution": "Some of these results are doubtful; see the notes after them.", "values": {"electron_mass_mₑ": 13, "electron_masses_by_direction_mₑ": {"along [1−1−1]": 4.9, "at 8° from [11−1]": "over 50", "at 17° from [101]": "over 50"}, "electron_density_of_states_mass_mₑ": 18, "effective_density_of_conduction_states_at_300_K_per_cm3": 1.9e+21, "distance_to_the_next_conduction_band_of_its_spin_eV": 0.64, "hole_mass_mₑ": 45, "hole_masses_by_direction_mₑ": {"along [11−1]": 16, "at 7° from [1−1−1]": "over 50", "at 14° from [101]": "over 50"}, "hole_density_of_states_mass_mₑ": 28, "effective_density_of_valence_states_at_300_K_per_cm3": 3.7e+21, "distance_to_the_next_valence_band_of_its_spin_eV": 0.14}, "structure": {"cell": {"a": 4.337, "b": 5.108, "c": 5.41, "alpha": 76.05, "beta": 72.19, "gamma": 85.13}, "sites": [["Pu", "1a", 0, 0, 0], ["Ru", "1h", 0.5, 0.5, 0.5], ["F", "2i", 0.163, 0.2392, 0.5475], ["F", "2i", 0.212, 0.6634, 0.786], ["F", "2i", 0.4541, 0.7939, 0.1781]], "relaxed_in": "r²SCAN", "starting_structure": "a calculated one from the Alexandria database"}, "ground_state": {"method": "r²SCAN", "program": "dft", "energy_above_hull_meV_per_atom": 103, "magnetic_order": "antiferromagnetic"}, "notes_on_the_results": {"notes": ["Spin–orbit coupling, which is left out, takes much of r²SCAN's gap, so the real masses may be far from these, and even several times lighter.", "Electrons: 4.88 mₑ along [1−1−1], 59 at 8° from [11−1] and 540 at 17° from [101], with a harmonic mean of 13.4. Their density-of-states mass, with all bands and valleys, is 17.9 mₑ. At the edge's own wavevector, the next band of its spin lies 0.80 eV higher. Among the states within 0.1 eV of the edge, that vertical distance falls to about 0.64 eV.", "Holes: 15.6 mₑ along [11−1], 450 at 7° from [1−1−1] and 2200 at 14° from [101], with a harmonic mean of 44.8. Their density-of-states mass, with all bands and valleys, is 28.1 mₑ. At the edge's own wavevector, the next band of its spin lies 0.22 eV lower. Among the states within 0.1 eV of the edge, that vertical distance falls to about 0.14 eV.", "The gap of these bands, 0.31 eV, is well under HSE06's, 2.32, so their edges may be other states than the real ones, or have other shapes.", "The magnetic cell is twice as large as the crystal's primitive cell. That folds the bands, so the next band can be the same one, brought from another wavevector.", "The remaining notes are on the crystal's structure and ground state.", "The crystal's relaxation began in space group R-3 with 8 atoms in the primitive cell, and didn't keep that symmetry.", "The ground state's moments on plutonium are the spins alone, without the orbital moments that spin–orbit coupling brings. The real moments on plutonium, and their order, may be quite different, or they may vanish."], "on_the_method": {"known_error": "We have no test on magnets or on bands as narrow as its electrons' and holes', whose masses depend strongly on the functional, and whose real carriers often hop as small polarons."}}, "run_times": {"this_property": ["r²SCAN single point with band energies, 5 runs (16 atoms, 400 k-points, spin-polarised): from 86 s (bands at 127 k-points) to 6.5 min (bands at 320 k-points) on 16 vCPUs, summing to 21 min.", "BoltzTraP2, band interpolation and Boltzmann transport (16 atoms, 6 bands, 388 irreducible k-points): 5 s on 4 vCPUs (Intel Xeon).", "Together these used 5.7 vCPU-hours."]}}